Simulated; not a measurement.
{"formula": "Mg2Ag4In", "space_group": "P1", "property": "electric field gradients and quadrupole couplings", "method": {"name": "r²SCAN", "program": "dft", "known_error": "In our tests on 74 crystals, 83 quadrupole couplings of various elements lay typically 10% from the measured ones, and within 25% four times in five, though small ones can be far off."}, "notes": ["The gradients are for atoms at rest. Vzz is the tensor's principal value of largest size. A coupling is the size of eQVzz/h, for the isotope's tabulated quadrupole moment Q (Stone, IAEA, INDC(NDS)-0833, 2021). A site's number counts its element's sites in the structure's order.", "Spin–orbit coupling is left out, which can move the gradients at and beside In. In our tests it moved some heavy elements' by next to nothing, and Bi's in Bi₂Se₃ by over half."], "caution": "Some of these results are doubtful; see the notes after them.", "structure": {"cell": {"a": 7.098, "b": 7.139, "c": 7.165, "alpha": 105.61, "beta": 102.92, "gamma": 119.89}, "sites": [["Mg", "1a", 0, 0, 0], ["Mg", "1a", 0.0752, 0.6147, 0.5871], ["Mg", "1a", 0.3888, 0.4654, 0.9749], ["Mg", "1a", 0.5768, 0.7093, 0.5138], ["Ag", "1a", 0.0725, 0.4311, 0.1962], ["Ag", "1a", 0.2083, 0.7576, 0.0168], ["Ag", "1a", 0.2094, 0.2564, 0.4991], ["Ag", "1a", 0.3758, 0.9547, 0.4666], ["Ag", "1a", 0.517, 0.2908, 0.2733], ["Ag", "1a", 0.5579, 0.0734, 0.9007], ["Ag", "1a", 0.8713, 0.7012, 0.2381], ["Ag", "1a", 0.9107, 0.2184, 0.7319], ["In", "1a", 0.6949, 0.4632, 0.7586], ["In", "1a", 0.7188, 0.0199, 0.2711]], "relaxed_in": "r²SCAN", "starting_structure": "a calculated one from the Alexandria database"}, "values": {"sites": {"Mg1": {"Vzz_1e21_V_per_m2": -1.37, "asymmetry": 0.56, "isotope": "25Mg", "quadrupole_coupling_size_MHz": 6.6, "highest_NQR_line_MHz": 1.88}, "Mg2": {"Vzz_1e21_V_per_m2": -1.61, "asymmetry": 0.56, "isotope": "25Mg", "quadrupole_coupling_size_MHz": 7.76, "highest_NQR_line_MHz": 2.21}, "Mg3": {"Vzz_1e21_V_per_m2": -1.68, "asymmetry": 0.68, "isotope": "25Mg", "quadrupole_coupling_size_MHz": 8.11, "highest_NQR_line_MHz": 2.26}, "Mg4": {"Vzz_1e21_V_per_m2": -1.37, "asymmetry": 0.38, "isotope": "25Mg", "quadrupole_coupling_size_MHz": 6.61, "highest_NQR_line_MHz": 1.93}, "Ag1": {"Vzz_1e21_V_per_m2": 4.42, "asymmetry": 0.58}, "Ag2": {"Vzz_1e21_V_per_m2": 4.13, "asymmetry": 0.67}, "Ag3": {"Vzz_1e21_V_per_m2": -4.52, "asymmetry": 0.67}, "Ag4": {"Vzz_1e21_V_per_m2": -5.11, "asymmetry": 0.78}, "Ag5": {"Vzz_1e21_V_per_m2": 4.9, "asymmetry": 0.72}, "Ag6": {"Vzz_1e21_V_per_m2": -6.5, "asymmetry": 0.62}, "Ag7": {"Vzz_1e21_V_per_m2": 5.01, "asymmetry": 0.74}, "Ag8": {"Vzz_1e21_V_per_m2": 2.97, "asymmetry": 0.56}, "In1": {"Vzz_1e21_V_per_m2": 6.96, "asymmetry": 0.8, "Vzz_axis": "at 84° to its shortest bond (to Ag)", "isotope": "115In", "quadrupole_coupling_size_MHz": 130, "highest_NQR_line_MHz": 20.5}, "In2": {"Vzz_1e21_V_per_m2": -5.9, "asymmetry": 0.81, "Vzz_axis": "at 18° to its shortest bond (to Ag)", "isotope": "115In", "quadrupole_coupling_size_MHz": 110, "highest_NQR_line_MHz": 17.3}}}, "ground_state": {"method": "r²SCAN", "program": "dft", "energy_above_hull_meV_per_atom": 78, "magnetic_order": "none"}, "notes_on_the_results": {"notes": ["By Löwdin's projections, In1's p orbital along the axis of Vzz holds 1.02 electrons, and the two across it 1.11 each on average; In2's p orbital along the axis of Vzz holds 1.05 electrons, and the two across it 1.03 each on average. These counts move charge from anions to cations, so they compare only between sites with like neighbours, and to about 0.03 electron. In our tests an imbalance of under 0.2 electron followed the gradient poorly.", "At Mg1, Mg2, Mg3, Mg4, Ag1, Ag2, Ag3, Ag4, Ag5, Ag6, Ag7 and Ag8, a coarser mesh of k-points may change the gradient by up to a quarter, or by 0.04 × 10²¹ V/m² where it is small.", "Where the asymmetry is near 1, Vzz's sign and axis say little."]}, "run_times": {"this_property": ["r²SCAN single point with electric field gradients, 2 runs (14 atoms): 73 s (7×7×7 k-mesh) and 2.7 min (9×9×9 k-mesh) on 16 vCPUs (Intel Xeon).", "r²SCAN single point (14 atoms, 7×7×7 k-mesh): 86 s on 16 vCPUs (Intel Xeon).", "Together these used 86 vCPU-minutes."]}}